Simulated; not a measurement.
{"case": "Al in place of Si at the interface of Pt₂Si(001) on Si(001)", "method": "The results below are calculated by density functional theory, and not measured. Each follows the name of its functional. The learned potential PET-MAD relaxed 223 starting structures. From its lowest and displacements of the best, r²SCAN in our DFT code (PAW, 500 eV, Gaussian smearing of 0.1 eV) relaxed 18 to 0.02 eV/Å on a shifted 3×3 k-mesh, and gave the listed sites' values on 6×6. The slab has a dipole correction. Its two ends are held, at the distance that PET-MAD's relaxation or else the clean cell gave, unless r²SCAN's stress across it was over 0.3 GPa and so reset that. HSE06, also in our DFT code, ran on the whole cell at r²SCAN's structures. Its value is its difference from r²SCAN on 4×4, added to r²SCAN's. Taking that on 3×3 instead moves the energies and shifts that are given by up to 0.02 eV. For 2 of HSE06's sites our DFT code warned that a state with a gap or unpaired electrons might lie lower, which wasn't pursued. Band edges are the bulk crystal's in the same functional, placed in the cell by the potential at its atoms. For the lower density, only each region's lowest site, and any undistorted rival of a distorted one, were relaxed again by r²SCAN in a wider cell, with spin where they had it and values on 3×3. The meshes leave a change of under about 0.03 eV between the densities unresolved. A site has spin only where a moment is given. Nothing has spin–orbit coupling.", "check_against_measurements": "This method failed its check against measurements: r²SCAN missed 14 segregation and partition energies at silicides and germanides by 0.46 eV (root mean square), against 0.28 eV for guessing zero, though nearly all of those rest on one study each and about half weren't at equilibrium. Its shifts at the lowest site missed 22 measured changes in the effective barrier, mostly at unknown densities of dopant, by 0.26 eV, against 0.29 eV for guessing no change, and had the right sign for only 11 of the 15 that were 0.1 eV or more. No measurement tested the segregation energy from the semiconductor's interior, which site is lowest, the barriers themselves, or any value in HSE06 or at the lower density.", "numerical_checks": "In 24 cases at contacts, r²SCAN single points in VASP came within 0.08 eV of our DFT code's for one segregation energy each and any shift, and a finer k-mesh moved those by up to 0.04 eV. A longer search found no lower site for that energy but for a form of Se in Si that only a dense sheet can take. A slab thinner by a fifth moved four dopants' energies at one contact by up to 0.07 eV from the semiconductor's interior and 0.13 eV from the metal's.", "limits": "This is one ordered interface at 0 K, with one dopant atom in each cell. It has no steps, dislocations, vacancies, clusters or second phases, which can dominate a real sample, and nothing tests whether so much of the dopant would dissolve.", "interface": "Calculated figures here are r²SCAN's, unless another method is named. Pt₂Si (ThH₂ type, space group I4/mmm, with a = 3.94 and c = 5.96 Å before straining) is laid with its (001) face on Si(001), and its [1 0 0] direction along the semiconductor's [1 1 0]. The semiconductor has r²SCAN's own lattice, and the contact is strained to fit it, by −2.4% both along that direction and across it. That leaves it under a mean compression of 6.2 GPa, which a relaxed film lacks. That stress raises a dopant's energy inside the contact by about 0.19 eV for each 5 Å³ that it adds, and does the opposite for one that shrinks the crystal. This orientation was picked because it fits a small cell, and needn't be the one in which a real film grows. The Si ends in a plane of 4 Si, with 2 bonds between those atoms. The next plane has 4 Si, and the one over it 8 Pt. The bonds from the semiconductor to the contact, up to 1.2 times the sum of the covalent radii, are 4 Si–Si of 2.35 Å. The slab has 30 Å of the semiconductor under 15 Å of the contact. The contact's far face is held on the strained crystal's sites, and is bare. Hydrogen closes every bond of the semiconductor's far face. The learned potential PET-MAD searched over where each crystal ends and how the two lie, with single atoms of Pt and Si added or removed, and r²SCAN relaxed 10 of its lowest structures. The lowest of those was taken. Short anneals with that potential then found no lower arrangement of the same atoms. The search may have missed a lower structure, and kept only abrupt ones, so any mixing or further reaction of the two crystals is left out. The structure wasn't compared with a measured one.", "definitions": "The segregation energy is that of the cell with Al on the lowest site found at the interface, less that with it on the lowest found in one side's interior, both in place of Si. It is negative where the dopant prefers the interface, which reaches from about 4.1 Å under the boundary to 3.3 Å over it. The boundary is the height at which Si, below, meets Pt₂Si. The energies in sites count from that lowest site at the interface. Every cell is neutral and has one dopant, so in an interior too the dopants form a sheet. Its carriers can pass to the other side, 1 to 2 nm away, so that reference isn't a bulk crystal's at a set Fermi level. The shift is the doped cell's barrier for electrons less the clean cell's, from the electrostatic potential at the deep atoms of each side, so that it includes any band bending in the first 1 to 2 nm. The barrier for holes changes by as much the other way. A barrier lies between the Fermi level and a band edge of bulk Si, and is negative where the Fermi level is in that band. Al was also tried in place of Pt or as an interstitial, with DFT only where the potential put that near the lowest. Sites that replace different atoms are compared at the chemical potentials that the crystals Si and Pt₂Si set.", "warnings": ["Some of these results are doubtful; see the notes after them."], "dopant_density_in_1e14_per_cm2": 1.69, "segregation_energy_eV": {"from the interior of Si": {"r2SCAN": -1.29, "HSE06": -1.48}, "from the interior of Pt₂Si": {"r2SCAN": 0.04, "HSE06": 0.01}}, "electron_barrier_shift_eV": {"r2SCAN": 0.2, "HSE06": 0.24}, "lowest_site_at_the_interface": {"relaxed_in": "r2SCAN", "place": "the first atomic layer of Pt₂Si", "sort": "in place of Si", "height_over_the_boundary_A": 1.0, "neighbours": "1 Si at 2.40 Å and 4 Pt at 2.47 to 2.49 Å", "replaces_atom": 91}, "partition_energy_eV": {"inside Pt₂Si less inside Si": {"r2SCAN": -1.34, "HSE06": -1.49}}, "barriers_eV": {"r2SCAN": {"clean": {"for electrons": 0.17, "for holes": 0.61}, "doped": {"for electrons": 0.37, "for holes": 0.41}}, "HSE06": {"clean": {"for electrons": 0.29, "for holes": 0.86}, "doped": {"for electrons": 0.53, "for holes": 0.62}}}, "at_a_lower_density_in_r2SCAN": {"dopant_density_in_1e14_per_cm2": 0.84, "segregation_energy_eV": {"from the interior of Si": -1.24, "from the interior of Pt₂Si": 0.05}, "electron_barrier_shift_eV": 0.09, "neighbours_at_the_interface": "1 Si at 2.41 Å and 4 Pt at 2.46 to 2.49 Å"}, "sites": [{"relaxed_in": "r2SCAN", "place": "the interior of Si", "sort": "in place of Si", "height_over_the_boundary_A": -14.6, "neighbours": "4 Si at 2.42 Å", "replaces_atom": 45, "counts_as_the_interface": false, "energy_eV": {"r2SCAN": 1.29, "HSE06": 1.48}, "raises_the_upper_ends_levels_against_the_lowers_by_eV": {"r2SCAN": -0.6}}, {"relaxed_in": "r2SCAN", "place": "the seventh atomic layer of Si", "sort": "in place of Si", "height_over_the_boundary_A": -9.1, "neighbours": "4 Si at 2.42 to 2.43 Å", "replaces_atom": 49, "counts_as_the_interface": false, "energy_eV": {"r2SCAN": 1.2}, "raises_the_upper_ends_levels_against_the_lowers_by_eV": {"r2SCAN": -0.58}}, {"relaxed_in": "r2SCAN", "place": "the third atomic layer of Si", "sort": "in place of Si", "height_over_the_boundary_A": -3.6, "neighbours": "4 Si at 2.42 to 2.43 Å", "replaces_atom": 80, "counts_as_the_interface": true, "energy_eV": {"r2SCAN": 0.84, "HSE06": 0.94}, "electron_barrier_shift_eV": {"r2SCAN": 0.62, "HSE06": 0.85}}, {"relaxed_in": "r2SCAN", "place": "the second atomic layer of Si", "sort": "in place of Si", "height_over_the_boundary_A": -2.3, "neighbours": "4 Si at 2.41 to 2.43 Å", "replaces_atom": 81, "counts_as_the_interface": true, "energy_eV": {"r2SCAN": 0.93}, "electron_barrier_shift_eV": {"r2SCAN": 0.63}}, {"relaxed_in": "r2SCAN", "place": "the first atomic layer of Si", "sort": "in place of Si", "height_over_the_boundary_A": -1.1, "neighbours": "4 Si at 2.41 to 2.54 Å", "replaces_atom": 82, "counts_as_the_interface": true, "energy_eV": {"r2SCAN": 0.73}, "electron_barrier_shift_eV": {"r2SCAN": 0.6}}, {"relaxed_in": "r2SCAN", "place": "the first atomic layer of Pt₂Si", "sort": "in place of Si", "height_over_the_boundary_A": 1.0, "neighbours": "1 Si at 2.40 Å and 4 Pt at 2.47 to 2.49 Å", "replaces_atom": 91, "counts_as_the_interface": true, "energy_eV": {"r2SCAN": 0.0, "HSE06": 0.0}, "electron_barrier_shift_eV": {"r2SCAN": 0.2, "HSE06": 0.24}}, {"relaxed_in": "r2SCAN", "place": "the interior of Pt₂Si", "sort": "in place of Si", "height_over_the_boundary_A": 10.2, "neighbours": "8 Pt at 2.49 to 2.50 Å", "replaces_atom": 130, "counts_as_the_interface": false, "energy_eV": {"r2SCAN": -0.04, "HSE06": -0.01}}], "change_in_an_electrons_potential_energy": {"about": "In r²SCAN, with the dopant on that lowest site: the median over the other atoms in slices of 4 Å, against the deep atoms of Si.", "height_over_the_boundary_A": [-30, -25, -21, -18, -15, -11, -6, -2, 2, 6, 10, 14, 16], "eV": [0.0, 0.0, 0.0, 0.0, 0.0, 0.0, 0.0, 0.0, -0.09, -0.16, -0.2, -0.19, -0.19]}, "structures": {"about": "Cartesian positions in Å, both relaxed in r²SCAN. The doped one has the lowest site at the interface, and began from PET-MAD's relaxed structure. Atoms count from 1.", "cell": [[7.6993, 0.0, 0.0], [0.0, 7.6993, 0.0], [0.0, 0.0, 61.5656]], "boundary_z": 38.73, "held_atoms": [1, 2, 9, 10, 17, 18, 25, 26, 33, 34, 35, 36, 37, 38, 39, 40, 131, 132, 134, 141, 142, 144, 151, 152, 154, 161, 162, 164], "clean": ["Si 3.554 3.857 7.873", "Si 3.902 5.782 9.159", "Si 5.823 1.932 10.519", "Si 5.786 3.857 11.879", "Si 0.012 0.007 13.241", "Si 0.014 1.933 14.602", "Si 1.939 5.781 15.964", "Si 1.939 0.008 17.325", "Si 3.554 0.007 7.873", "Si 3.902 1.932 9.159", "Si 5.823 5.782 10.519", "Si 5.786 0.007 11.880", "Si 0.012 3.857 13.240", "Si 0.014 5.782 14.602", "Si 1.939 1.933 15.964", "Si 1.939 3.857 17.327", "Si 7.404 3.857 7.874", "Si 0.053 5.782 9.159", "Si 1.973 1.932 10.519", "Si 1.937 3.857 11.879", "Si 3.861 0.007 13.241", "Si 3.864 1.933 14.602", "Si 5.789 5.781 15.964", "Si 5.789 0.008 17.325", "Si 7.404 0.008 7.873", "Si 0.053 1.932 9.159", "Si 1.973 5.782 10.519", "Si 1.937 0.007 11.880", "Si 3.861 3.857 13.240", "Si 3.864 5.782 14.602", "Si 5.789 1.933 15.964", "Si 5.789 3.857 17.327", "H 2.081 3.857 7.671", "H 4.121 3.857 6.500", "H 2.081 0.006 7.672", "H 4.120 0.007 6.500", "H 0.270 3.857 6.500", "H 5.930 3.857 7.672", "H 5.931 0.008 7.671", "H 0.271 0.008 6.500", "Si 3.864 3.857 18.689", "Si 3.864 5.784 20.050", "Si 5.789 1.930 21.412", "Si 5.789 3.857 22.768", "Si 0.015 0.008 24.143", "Si 0.015 1.940 25.497", "Si 1.940 5.771 26.859", "Si 1.940 0.008 28.198", "Si 3.865 3.858 29.614", "Si 3.864 0.008 18.686", "Si 3.864 1.931 20.050", "Si 5.789 5.785 21.411", "Si 5.789 0.008 22.779", "Si 0.015 3.858 24.128", "Si 0.015 5.775 25.497", "Si 1.940 1.944 26.859", "Si 1.940 3.858 28.243", "Si 3.865 0.008 29.550", "Si 0.014 3.857 18.689", "Si 0.015 5.784 20.050", "Si 1.940 1.930 21.412", "Si 1.940 3.857 22.768", "Si 3.864 0.008 24.143", "Si 3.865 1.940 25.497", "Si 5.789 5.771 26.859", "Si 5.790 0.008 28.198", "Si 0.015 3.857 29.614", "Si 0.015 0.008 18.686", "Si 0.015 1.931 20.050", "Si 1.939 5.785 21.412", "Si 1.940 0.008 22.779", "Si 3.865 3.857 24.128", "Si 3.865 5.774 25.497", "Si 5.790 1.944 26.859", "Si 5.790 3.857 28.243", "Si 0.015 0.008 29.550", "Si 3.865 5.817 30.943", "Si 5.790 1.885 32.304", "Si 5.790 3.858 33.565", "Si 0.015 0.008 35.160", "Si 0.015 2.047 36.388", "Si 1.940 5.076 37.621", "Si 3.865 1.898 30.943", "Si 5.790 5.830 32.304", "Si 5.790 0.008 33.762", "Si 0.015 3.858 34.889", "Si 0.015 5.670 36.389", "Si 1.940 2.640 37.621", "Pt 3.865 1.942 41.278", "Pt 1.940 0.008 41.186", "Si 1.940 2.001 39.883", "Pt 1.940 3.857 44.383", "Pt 0.015 1.922 44.335", "Si 0.015 3.857 42.878", "Pt 3.865 5.774 41.278", "Pt 1.940 3.858 41.383", "Si 1.940 5.714 39.883", "Pt 1.940 0.008 44.294", "Pt 0.015 5.792 44.334", "Si 0.015 0.008 42.795", "Si 0.015 5.817 30.943", "Si 1.940 1.885 32.305", "Si 1.940 3.858 33.565", "Si 3.865 0.008 35.160", "Si 3.865 2.046 36.388", "Si 5.790 5.077 37.621", "Si 0.016 1.898 30.943", "Si 1.940 5.831 32.304", "Si 1.940 0.008 33.763", "Si 3.865 3.858 34.889", "Si 3.865 5.670 36.388", "Si 5.790 2.640 37.621", "Pt 0.015 1.942 41.278", "Pt 5.789 0.008 41.186", "Si 5.790 2.001 39.883", "Pt 5.790 3.857 44.382", "Pt 3.865 1.922 44.335", "Si 3.865 3.857 42.878", "Pt 0.015 5.774 41.278", "Pt 5.789 3.858 41.383", "Si 5.789 5.714 39.883", "Pt 5.790 0.008 44.294", "Pt 3.865 5.792 44.334", "Si 3.865 0.008 42.795", "Pt 3.865 5.785 47.395", "Pt 1.940 3.857 47.384", "Si 1.940 5.806 45.875", "Pt 1.940 0.007 50.466", "Pt 0.015 5.782 50.455", "Si 0.015 0.007 48.942", "Pt 0.015 1.932 53.533", "Pt 5.790 0.007 53.533", "Si 5.790 1.941 52.008", "Si 3.866 3.856 55.066", "Pt 3.865 1.929 47.395", "Pt 1.940 0.007 47.409", "Si 1.940 1.908 45.875", "Pt 1.940 3.857 50.441", "Pt 0.015 1.932 50.455", "Si 0.015 3.857 48.928", "Pt 0.015 5.781 53.533", "Pt 5.790 3.857 53.533", "Si 5.790 5.773 52.008", "Si 3.866 0.006 55.066", "Pt 0.015 5.785 47.395", "Pt 5.790 3.857 47.384", "Si 5.790 5.806 45.875", "Pt 5.790 0.007 50.466", "Pt 3.865 5.782 50.455", "Si 3.865 0.007 48.942", "Pt 3.865 1.932 53.533", "Pt 1.940 0.007 53.533", "Si 1.940 1.941 52.008", "Si 0.016 3.856 55.066", "Pt 0.015 1.929 47.395", "Pt 5.790 0.007 47.409", "Si 5.790 1.908 45.875", "Pt 5.790 3.857 50.441", "Pt 3.865 1.932 50.455", "Si 3.865 3.857 48.928", "Pt 3.865 5.781 53.533", "Pt 1.940 3.857 53.533", "Si 1.940 5.773 52.008", "Si 0.016 0.006 55.066"], "doped": ["Si 3.554 3.857 7.794", "Si 3.902 5.782 9.079", "Si 5.823 1.937 10.439", "Si 5.786 3.863 11.800", "Si 0.011 0.018 13.162", "Si 0.014 1.944 14.524", "Si 1.939 5.797 15.886", "Si 1.938 0.024 17.247", "Si 3.554 0.007 7.794", "Si 3.902 1.932 9.079", "Si 5.823 5.787 10.439", "Si 5.786 0.014 11.800", "Si 0.011 3.867 13.161", "Si 0.014 5.793 14.524", "Si 1.939 1.948 15.886", "Si 1.938 3.874 17.249", "Si 7.404 3.857 7.794", "Si 0.053 5.782 9.079", "Si 1.973 1.937 10.440", "Si 1.936 3.863 11.800", "Si 3.861 0.018 13.162", "Si 3.863 1.944 14.524", "Si 5.788 5.797 15.886", "Si 5.788 0.024 17.247", "Si 7.404 0.008 7.794", "Si 0.053 1.932 9.079", "Si 1.973 5.787 10.440", "Si 1.936 0.014 11.801", "Si 3.861 3.867 13.161", "Si 3.863 5.793 14.524", "Si 5.788 1.948 15.886", "Si 5.788 3.874 17.249", "H 2.081 3.857 7.591", "H 4.121 3.857 6.421", "H 2.081 0.006 7.592", "H 4.120 0.007 6.420", "H 0.270 3.857 6.421", "H 5.930 3.857 7.592", "H 5.931 0.008 7.591", "H 0.271 0.008 6.421", "Si 3.863 3.878 18.612", "Si 3.863 5.806 19.972", "Si 5.788 1.956 21.335", "Si 5.788 3.885 22.691", "Si 0.013 0.038 24.067", "Si 0.012 1.973 25.420", "Si 1.938 5.808 26.785", "Si 1.938 0.049 28.120", "Si 3.860 3.896 29.541", "Si 3.863 0.028 18.609", "Si 3.863 1.953 19.973", "Si 5.788 5.811 21.334", "Si 5.788 0.034 22.702", "Si 0.012 3.889 24.052", "Si 0.012 5.807 25.423", "Si 1.938 1.981 26.779", "Si 1.938 3.893 28.167", "Si 3.859 0.052 29.476", "Si 0.014 3.878 18.612", "Si 0.014 5.806 19.972", "Si 1.938 1.956 21.336", "Si 1.938 3.885 22.693", "Si 3.863 0.038 24.067", "Si 3.864 1.973 25.420", "Si 5.787 5.807 26.788", "Si 5.788 0.046 28.127", "Si 0.015 3.896 29.541", "Si 0.014 0.028 18.609", "Si 0.014 1.953 19.973", "Si 1.938 5.810 21.335", "Si 1.938 0.034 22.703", "Si 3.864 3.889 24.052", "Si 3.864 5.807 25.423", "Si 5.787 1.979 26.785", "Si 5.787 3.893 28.172", "Si 0.017 0.053 29.476", "Si 3.857 5.860 30.865", "Si 5.788 1.934 32.237", "Si 5.788 3.925 33.476", "Si 0.005 0.045 35.093", "Si -0.005 2.096 36.295", "Si 1.938 5.106 37.574", "Si 3.861 1.941 30.877", "Si 5.788 5.885 32.211", "Si 5.788 0.047 33.685", "Si -0.004 3.917 34.818", "Si 0.010 5.713 36.345", "Si 1.938 2.673 37.477", "Pt 3.874 1.915 41.310", "Pt 1.939 -0.031 41.238", "Al 1.938 1.949 39.768", "Pt 1.939 3.836 44.392", "Pt 0.015 1.902 44.349", "Si 0.021 3.829 42.863", "Pt 3.868 5.749 41.263", "Pt 1.939 3.838 41.390", "Si 1.939 5.689 39.877", "Pt 1.939 -0.011 44.311", "Pt 0.015 5.770 44.321", "Si 0.014 -0.013 42.786", "Si 0.019 5.860 30.864", "Si 1.938 1.928 32.246", "Si 1.938 3.903 33.511", "Si 3.871 0.045 35.093", "Si 3.881 2.096 36.294", "Si 5.788 5.097 37.583", "Si 0.015 1.941 30.877", "Si 1.938 5.870 32.237", "Si 1.938 0.044 33.701", "Si 3.881 3.917 34.817", "Si 3.866 5.714 36.344", "Si 5.787 2.651 37.587", "Pt 0.004 1.916 41.308", "Pt 5.789 -0.017 41.166", "Si 5.788 1.989 39.877", "Pt 5.789 3.837 44.366", "Pt 3.863 1.902 44.348", "Si 3.856 3.830 42.863", "Pt 0.009 5.749 41.263", "Pt 5.789 3.841 41.368", "Si 5.789 5.694 39.862", "Pt 5.789 -0.010 44.284", "Pt 3.863 5.770 44.321", "Si 3.864 -0.014 42.786", "Pt 3.865 5.770 47.383", "Pt 1.940 3.844 47.391", "Si 1.939 5.784 45.870", "Pt 1.940 0.001 50.456", "Pt 0.015 5.774 50.453", "Si 0.012 -0.007 48.933", "Pt 0.016 1.932 53.533", "Pt 5.790 0.007 53.533", "Si 5.790 1.935 52.006", "Si 3.866 3.856 55.066", "Pt 3.866 1.917 47.396", "Pt 1.940 -0.008 47.403", "Si 1.940 1.896 45.882", "Pt 1.940 3.850 50.442", "Pt 0.015 1.924 50.449", "Si 0.012 3.850 48.923", "Pt 0.016 5.781 53.533", "Pt 5.790 3.857 53.533", "Si 5.790 5.773 52.006", "Si 3.866 0.006 55.066", "Pt 0.014 5.770 47.383", "Pt 5.789 3.844 47.376", "Si 5.789 5.787 45.860", "Pt 5.790 0.001 50.460", "Pt 3.865 5.774 50.452", "Si 3.867 -0.007 48.933", "Pt 3.865 1.932 53.533", "Pt 1.940 0.007 53.533", "Si 1.940 1.934 52.004", "Si 0.016 3.856 55.066", "Pt 0.013 1.917 47.396", "Pt 5.789 -0.008 47.395", "Si 5.789 1.895 45.871", "Pt 5.790 3.850 50.443", "Pt 3.865 1.924 50.449", "Si 3.868 3.850 48.923", "Pt 3.865 5.781 53.533", "Pt 1.940 3.857 53.533", "Si 1.940 5.774 52.005", "Si 0.016 0.006 55.066"]}, "notes_on_the_results": {"warnings": ["On some of the other sites r²SCAN's Fermi level reaches a band edge, which limits their shifts.", "In r²SCAN the fit leaves Pt₂Si under a mean pressure of 6.2 GPa, which can move a misfitting dopant's energy there by tenths of an eV from a relaxed film's."]}, "run_times": ["r²SCAN relaxation in our DFT code, 24 runs (164 to 328 atoms): 197 to 770 s each on 16 vCPUs (AMD EPYC).", "search of the dopant's sites with the learned potential PET-MAD (164 atoms): 413 s on 16 vCPUs (Intel Xeon).", "r²SCAN single point in our DFT code, 23 runs (2 to 164 atoms): 3 to 910 s each on 16 vCPUs (AMD EPYC, Intel Xeon).", "HSE06 single point in our DFT code, 5 runs (164 atoms): 319 to 666 s each on 60 vCPUs (AMD EPYC, Intel Xeon).", "HSE06 single point in our DFT code, 5 runs (164 atoms): 354 to 401 s each on 32 vCPUs (AMD EPYC).", "r²SCAN single point in our DFT code, 4 runs (328 atoms): 191 to 454 s each on 32 vCPUs (AMD EPYC).", "r²SCAN band edges of a bulk crystal in our DFT code, 2 runs (2 atoms): 5 s each on 16 vCPUs (AMD EPYC).", "HSE06 band edges of a bulk crystal in our DFT code (2 atoms): 7 s on 16 vCPUs (AMD EPYC)."]}